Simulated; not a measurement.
{"formula": "Tm2Au2Sn", "space_group": "P4_2/mnm", "property": "plasma frequency and Fermi velocity", "method": {"name": "r²SCAN", "program": "Our DFT code and BoltzTraP2 26.3.1", "known_error": "In our tests on 28 metals, its plasma frequencies missed the measured ones by 13% in the median and were mostly too high, most of all in the magnets Fe and FeSn, at 1.7 and 2.6 times the measured."}, "notes": ["BoltzTraP2 interpolated the bands from 2197 irreducible k-points. The sums over the Fermi surface are at 300 K, without spin–orbit coupling. The plasma frequency is Drude's, unscreened. All electrons are taken to have one mean free path λ, which isn't calculated. Correlations that make electrons heavier are left out.", "The remaining notes are on the crystal's structure and ground state.", "Tm is calculated as trivalent, with its 4f electrons held in the core, so their moment and levels are left out. Its PAW file is pslibrary's, regenerated with an added f projector that was set by agreement with VASP.", "The ground state's values with spin–orbit coupling are our DFT code's without it, plus the changes that VASP finds in r²SCAN, since our DFT code can't add it with our PAW files that hold 4f electrons in the core."], "structure": {"cell": {"a": 7.775, "c": 7.37}, "sites": [["Tm", "4f", 0.1567, 0.1567, 0], ["Tm", "4g", 0.3172, 0.6828, 0], ["Au", "8j", 0.3716, 0.3716, 0.2222], ["Sn", "4d", 0, 0.5, 0.25]], "relaxed_in": "r²SCAN", "starting_structure": "a calculated one from the Materials Project"}, "values": {"plasma_frequency_eV": 3.26, "rms_fermi_velocity_1e5_m_per_s": 5.66, "resistivity_times_mean_free_path_1e-16_ohm_m2": 28.8, "lowest_plasma_frequency_eV": 2.82, "highest_plasma_frequency_eV": 3.99, "resistivity_times_mean_free_path_along_best_axis_1e-16_ohm_m2": 18.2, "resistivity_times_mean_free_path_along_worst_axis_1e-16_ohm_m2": 40.9}, "ground_state": {"method": "r²SCAN", "program": "our DFT code", "energy_above_hull_meV_per_atom": 36, "magnetic_order_without_4f_moments": "none"}, "notes_on_the_results": {"notes": ["The plasma frequency is 2.82 eV in the ab plane and 3.99 along c, with a root mean square of 3.26. On their own k-mesh, these sums have 0.28 states per eV and atom at the Fermi level.", "The resistivity times λ is 40.9 × 10⁻¹⁶ Ω m² in the ab plane and 18.2 along c, with a harmonic mean of 28.8."]}, "run_times": {"this_property": ["Our DFT code, r²SCAN single point with band energies, 13 runs (20 atoms, 96 k-points): from 16 s (bands at 30 k-points) to 1.9 min (bands at 810 k-points) on 16 vCPUs (AMD EPYC), summing to 15 min.", "BoltzTraP2, band interpolation and Boltzmann transport, 6 runs (20 atoms, 9 bands): from 3 s (30 irreducible k-points) to 36 s (2,197 irreducible k-points) on 4 vCPUs (AMD EPYC), summing to 60 s.", "Together these used 3.9 vCPU-hours."]}}